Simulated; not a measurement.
{"formula": "Hf2Nb4In3C3", "space_group": "C2/c", "property": "electric field gradients and quadrupole couplings", "method": {"name": "r²SCAN", "program": "dft", "known_error": "In our tests on 74 crystals, 83 quadrupole couplings of various elements lay typically 10% from the measured ones, and within 25% four times in five, though small ones can be far off."}, "notes": ["The gradients are for atoms at rest. Vzz is the tensor's principal value of largest size. A coupling is the size of eQVzz/h, for the isotope's tabulated quadrupole moment Q (Stone, IAEA, INDC(NDS)-0833, 2021). A site's number counts its element's sites in the structure's order.", "Spin–orbit coupling is left out, which can move the gradients at and beside Hf and In. In our tests it moved some heavy elements' by next to nothing, and Bi's in Bi₂Se₃ by over half."], "caution": "Some of these results are doubtful; see the notes after them.", "values": {"sites": {"Hf": {"Vzz_1e21_V_per_m2": 9.36, "asymmetry": 0.27, "isotope": "177Hf", "quadrupole_coupling_size_MHz": 763, "highest_NQR_line_MHz": 162}, "Nb1": {"Vzz_1e21_V_per_m2": 3.97, "asymmetry": 0.33, "isotope": "93Nb", "quadrupole_coupling_size_MHz": 30.7, "highest_NQR_line_MHz": 5.07}, "Nb2": {"Vzz_1e21_V_per_m2": 3.94, "asymmetry": 0.37, "isotope": "93Nb", "quadrupole_coupling_size_MHz": 30.5, "highest_NQR_line_MHz": 5.03}, "In1": {"Vzz_1e21_V_per_m2": -21.5, "asymmetry": 0.08, "Vzz_axis": "at 39° to its shortest bond (to Hf)", "isotope": "115In", "quadrupole_coupling_size_MHz": 402, "highest_NQR_line_MHz": 66.9}, "In2": {"Vzz_1e21_V_per_m2": -21.6, "asymmetry": 0.09, "Vzz_axis": "at 36° to its shortest bond (to Nb)", "isotope": "115In", "quadrupole_coupling_size_MHz": 404, "highest_NQR_line_MHz": 67.2}, "C1": {"Vzz_1e21_V_per_m2": 0.23, "asymmetry": 0.17}, "C2": {"Vzz_1e21_V_per_m2": 0.27, "asymmetry": 0.27}}}, "structure": {"cell": {"a": 9.613, "b": 5.553, "c": 14.991, "beta": 102.38}, "sites": [["Hf", "8f", 0.0525, 0.0823, 0.9116], ["Nb", "8f", 0.1102, 0.4136, 0.0809], ["Nb", "8f", 0.2244, 0.4179, 0.4189], ["In", "4e", 0, 0.5682, 0.25], ["In", "8f", 0.1747, 0.091, 0.2508], ["C", "4c", 0.25, 0.25, 0], ["C", "8f", 0.0839, 0.2516, 0.5]], "relaxed_in": "r²SCAN", "starting_structure": "a calculated one from the Open Quantum Materials Database"}, "ground_state": {"method": "r²SCAN", "program": "dft", "energy_above_hull_meV_per_atom": 0, "magnetic_order": "none"}, "notes_on_the_results": {"notes": ["By Löwdin's projections, In1's p orbital along the axis of Vzz holds 0.99 electrons, and the two across it 0.64 each on average; In2's p orbital along the axis of Vzz holds 1.00 electrons, and the two across it 0.64 each on average. These counts move charge from anions to cations, so they compare only between sites with like neighbours, and to about 0.03 electron. In our tests such counts followed large changes of a gradient, but not always those of about 10%.", "At Hf, Nb1, Nb2, C1 and C2, a coarser mesh of k-points may change the gradient by up to a quarter, or by 0.04 × 10²¹ V/m² where it is small."]}, "run_times": {"this_property": ["r²SCAN single point with electric field gradients, 2 runs (24 atoms): 34 s (243 k-points) and 64 s (540 k-points) on 16 vCPUs (AMD EPYC).", "r²SCAN single point (24 atoms, 243 k-points): 43 s on 16 vCPUs (AMD EPYC).", "Together these used 38 vCPU-minutes."]}}